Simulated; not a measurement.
{"formula": "BaCu2Ga", "space_group": "P6_3/mmc", "property": "Bader charges", "method": {"name": "r²SCAN, with Bader's analysis of the density", "program": "our DFT code", "known_error": "In our tests on over 100 crystals, our DFT code's and VASP's mean charges of an element differed by 0.01 e in the median, and by about 0.3 e at most, in perchlorates, where our DFT code's match a calculation with all the electrons."}, "notes": ["A Bader charge is not an oxidation state: in a salt it's usually smaller, and in an alloy it also counts how the atoms share the space.", "Our own script averages the atoms' charges, and gives any maximum of the density on a bond between two like atoms of a non-metal or metalloid to those atoms.", "Electrons between the atoms, as in an electride, count as an atom's unless the density has a maximum there."], "values": {"mean_charges_e": {"Ba": 1.16, "Cu": -0.43, "Ga": -0.31}, "mean_basin_volumes_Å3": {"Ba": 30.5, "Cu": 18.5, "Ga": 22.3}}, "structure": {"cell": {"a": 4.27, "c": 11.376}, "sites": [["Ba", "2c", "1/3", "2/3", 0.25], ["Cu", "4f", "1/3", "2/3", 0.5282], ["Ga", "2a", 0, 0, 0]], "relaxed_in": "r²SCAN", "starting_structure": "a calculated one from the Alexandria database"}, "ground_state": {"method": "r²SCAN", "program": "our DFT code", "energy_above_hull_meV_per_atom": 4, "magnetic_order": "none"}, "run_times": {"this_property": ["Our DFT code, r²SCAN single point with Bader charges (8 atoms, 720 k-points): 24 s on 4 vCPUs (AMD EPYC)."]}}